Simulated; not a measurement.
{"formula": "Ba4MnTa3O12", "space_group": "Im-3m", "property": "electric field gradients and quadrupole couplings", "method": {"name": "r²SCAN+U (U = 1.7 eV on Mn)", "program": "dft", "known_error": "In our tests on 74 crystals, none a known magnet or with a U, 83 quadrupole couplings lay typically 10% from the measured ones, but small ones can be far off, and in four salts with nearly degenerate d orbitals Fe's Mössbauer splittings were mostly 1.6 to 3 times too large."}, "notes": ["The gradients are for atoms at rest. Vzz is the tensor's principal value of largest size. A coupling is the size of eQVzz/h, for the isotope's tabulated quadrupole moment Q (Stone, IAEA, INDC(NDS)-0833, 2021). A site's number counts its element's sites in the structure's order.", "Spin–orbit coupling is left out, which can move the gradients at and beside Ta. In our tests it moved some heavy elements' by next to nothing, and Bi's in Bi₂Se₃ by over half.", "The gradients are those of the magnetic state, whose order, uneven filling of the orbitals or slight distortion can give a site a gradient or an asymmetry that the structure's symmetry forbids. Where it makes a site's atoms differ, the largest is given. An NQR line leaves out the hyperfine field of that order, which would split it.", "The remaining notes are on the crystal's structure and ground state.", "r²SCAN+U can choose the wrong magnetic order, or give one to a crystal that really has none."], "caution": "Some of these results are doubtful; see the notes after them.", "values": {"sites": {"Ba": {"Vzz_1e21_V_per_m2": -1.49, "asymmetry": 0.0, "isotope": "137Ba", "quadrupole_coupling_size_MHz": 8.48, "highest_NQR_line_MHz": 4.24}, "Mn": {"Vzz_1e21_V_per_m2": 0.0}, "Ta": {"Vzz_1e21_V_per_m2": -42.3, "asymmetry": 0.0, "isotope": "181Ta", "quadrupole_coupling_size_MHz": 3242, "highest_NQR_line_MHz": 695}, "O1": {"Vzz_1e21_V_per_m2": 2.89, "asymmetry": 0.0, "Vzz_axis": "along ⟨100⟩ (towards a neighbouring Ta)", "isotope": "17O", "quadrupole_coupling_size_MHz": 1.79, "highest_NQR_line_MHz": 0.536}, "O2": {"Vzz_1e21_V_per_m2": -0.85, "asymmetry": 0.0, "Vzz_axis": "along ⟨100⟩ (along its bonds to Mn and Ta)", "isotope": "17O", "quadrupole_coupling_size_MHz": 0.524, "highest_NQR_line_MHz": 0.157}}}, "structure": {"cell": {"a": 8.232}, "sites": [["Ba", "8c", 0.25, 0.25, 0.25], ["Mn", "2a", 0, 0, 0], ["Ta", "6b", 0, 0.5, 0.5], ["O", "12d", 0.25, 0, 0.5], ["O", "12e", 0.2637, 0, 0]], "relaxed_in": "r²SCAN+U (U = 1.7 eV on Mn)", "starting_structure": "a calculated one from the Alexandria database"}, "ground_state": {"method": "r²SCAN+U", "program": "dft", "energy_above_hull_meV_per_atom": 42, "magnetic_order": "ferromagnetic"}, "notes_on_the_results": {"notes": ["By Löwdin's projections, O1's p orbital along the axis of Vzz holds 1.61 electrons, and the two across it 1.68 each on average; O2's p orbital along the axis of Vzz holds 1.69 electrons, and the two across it 1.66 each on average. These counts move charge from anions to cations, so they compare only between sites with like neighbours, and to about 0.03 electron. In our tests an imbalance of under 0.2 electron followed the gradient poorly.", "At Ba and Ta, a coarser mesh of k-points may change the gradient by up to a quarter, or by 0.04 × 10²¹ V/m² where it is small.", "The remaining notes are on the crystal's structure and ground state.", "The lowest calculated mixture of competing phases rests on the fitted energy of Mn, with which that metal's compounds are usually off by 0.1 eV for each of its atoms, and seldom by over 0.3. Alloys and other metal-rich compounds of Mn are left out in r²SCAN+U, and one of them might lower the mixture.", "The Mn ions lie on a symmetry axis and, by a rough count from the net moment, may have their d level partly filled. Uniform strains that split it led to no clearly lower state, but no run started from a Jahn–Teller distortion that alternates from ion to ion. So r²SCAN+U could have missed a gap that needs such a distortion, or an order of the orbitals or charges.", "The electrons with a U may settle in several states, and this is the lowest that a search found in this cell.", "The ground state's Fermi level lies about 0.5 eV above a gap of about 1.1 eV, with 1 electron between them for every 20 atoms.", "The crystal comes out as a metal with its U, which suits insulators: a U favours moments, and an order of charges or orbitals that would open a gap can be missed."]}, "run_times": {"this_property": ["r²SCAN+U single point with electric field gradients, 2 runs (20 atoms, spin-polarised): 16 s (9×9×9 k-mesh) and 25 s (7×7×7 k-mesh) on 16 vCPUs.", "r²SCAN+U single point (20 atoms, 8×8×8 k-mesh, spin-polarised): 32 s on 16 vCPUs (Intel Xeon).", "Together these used 19 vCPU-minutes."]}}